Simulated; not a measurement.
{"formula": "Cu2Ga2TeS3", "space_group": "C2", "property": "point defect", "of": {"defect": "interstitial H"}, "method": {"name": "r²SCAN supercell at one k-point, searched from several starting structures in PBEsol, corrected for its size, and set against HSE06's band edges", "program": "VASP 6.6.1, with our DFT code for the band edges and the permittivity, and pydefect 0.10.1 for the correction", "known_error": "Hydrogen's levels were 0.07 eV from measured ones on average in eight semiconductors; formation energies were 0.5 eV off for Schottky and Frenkel pairs, nearly all in halides, and a like calculation of neutral oxygen vacancies was 0.8 eV off."}, "notes": ["Charges from +1 to −1 were calculated, in a supercell of 48 atoms whose images lie 10.3 Å apart. There, at one mean-value k-point, away from Γ, VASP relaxed 14 defect structures with PBEsol, and then, with r²SCAN, the best at each charge that the defect held. A relaxation stops, often at its first step in the second functional, once it is predicted to gain under 4 meV more in the first or 8 meV in the second, and that gain is counted. One that runs out of steps may have up to 50 meV left. The size correction (after Kumagai and Oba) uses a static permittivity of 10.7 to 11.6 by axis.", "H₂ is taken as no richer than at 1000 K and 1 bar, and all else is at 0 K. Steam and hydrogen's other gaseous compounds are counted only as solids at 0 K, so in a crystal that hydrogen reduces easily the true formation energy is higher.", "Only its likeliest places were calculated, so a lower one may have been missed. Only the nearest neighbours are listed, so longer bonds may be left out.", "The remaining notes are on the crystal's structure and ground state.", "r²SCAN puts Cu's and Ag's filled d levels too high, so such a compound's gap is typically 0.6 to 1.1 eV too narrow, and can close."], "structure": {"cell": {"a": 12.141, "b": 5.484, "c": 5.513, "beta": 116.31}, "sites": [["Cu", "4c", 0.1382, 0, 0.8629], ["Ga", "4c", 0.1301, 0.5417, 0.3961], ["Te", "2a", 0, 0.2593, 0], ["S", "2b", 0, 0.78, 0.5], ["S", "4c", 0.25, 0.2769, 0.746]], "relaxed_in": "r²SCAN", "starting_structure": "a calculated one from the Open Quantum Materials Database"}, "values": {"host_band_gap_eV": 1.77, "stable_charges": [1, -1], "further_charges_may_be_stable": true, "transition_levels": [{"charges": "+1/-1", "above_valence_band_eV": 0.98, "below_conduction_band_eV": 0.79}], "formation_energy_with_fermi_level_at_valence_band_top_eV": {"+1": 0.92, "0": 1.93, "-1": 2.88}, "formation_energy_with_fermi_level_in_mid_gap_eV": 1.81, "growth_for_these_energies": {"favours_the_defect": "most", "chemical_potentials_from_elements_at_0_K_eV": {"H": -0.71}, "in_equilibrium_with": ["H₂ gas at 1000 K and 1 bar"]}, "capture_of_a_carrier": {"charge_before": -1, "captures": "hole", "zero_phonon_line_eV": 0.96, "relaxation_energy_eV": 0.14, "mean_phonon_energy_meV": 86, "huang_rhys_factor": null, "classical_barrier_to_nonradiative_capture_eV": 1.22, "emission_peak_if_radiative_eV": 0.82, "emission_width_at_300_K_eV": 0.27}}, "ground_state": {"method": "r²SCAN", "program": "our DFT code", "energy_above_hull_meV_per_atom": 42, "magnetic_order": "none"}, "notes_on_the_results": {"notes": ["Aligned by the mean electrostatic potential, HSE06's valence-band top lies 0.63 eV below r²SCAN's, and its conduction-band bottom 0.17 eV above r²SCAN's, whose gap is 0.98 eV with the supercell's settings. These values leave out spin–orbit coupling, which narrows the ground state's gap by 0.02 eV. Unless it is said below, a deep level stays put while those edges move, so its depth changes by that edge's shift.", "The level (+1/−1) takes more than one electron at once, but there the charge 0 lies 0.02 eV higher, so near that a negative U isn't shown.", "At a charge of +1, it has 1 S at 1.39 Å, and one Cu atom has moved 0.8 Å away from it. At a charge of −1, it has 1 Ga at 1.63 Å and 1 Cu at 1.78 Å.", "At a charge of −1 the defect can capture a hole from the valence-band top, which frees 0.96 eV. The atoms then move, by 1.8 amu^½ Å in mass-weighted distance, and give 0.14 eV to phonons, so the emission peaks at 0.82 eV. Of that relaxation, 0.04 eV is the correction for the cell's size, mostly for the ions' polarisation beyond it. The motion and its forces are only those within the cell. By the forces that set off that motion, the phonons' mean energy is 86 meV, and so the Huang–Rhys factor is 1.6. That makes the band 0.26 eV wide at half its height in the cold, and 0.27 eV at 300 K. The two states' parabolas cross 1.2 eV up, which is the classical barrier to capture without light. Any error in HSE06's gap passes into these energies. This capture is at the level (0/−1), 0.96 eV above the valence-band top and 0.81 eV below the conduction-band bottom. That isn't among the levels above, since the state at a charge of 0 misses being stable by 0.02 eV where it comes nearest. In that state, with one unpaired electron and 32% of the atoms' spin on one Cu, it has 1 Cu at 1.64 Å and 1 Ga at 1.74 Å. Stiff modes rule the phonons' mean energy, and far softer ones the atoms' motion, so that Huang–Rhys factor can't be trusted. In our tests in GaN, this method's emission peaks were 0.15 to 0.9 eV too low."]}, "run_times": {"this_property": ["Our DFT code, r²SCAN single point (8 atoms, 60 k-points): 8 s on 4 vCPUs (AMD EPYC).", "Our DFT code, HSE06 single point with band energies (8 atoms, 5×5×5 k-mesh, bands at 3 k-points): 2.5 min on 16 vCPUs (AMD EPYC).", "Our DFT code, r²SCAN single point with band energies (8 atoms, 128 k-points, bands at 4 k-points): 13 s on 4 vCPUs (AMD EPYC).", "Our DFT code, r²SCAN DFPT Γ-point phonons, permittivity and Born charges with their ground state (8 atoms, 128 k-points, 432-point k-mesh for the density and further k-points of its own for the field's response): 2.4 min on 16 vCPUs (AMD EPYC).", "pydefect, finite-size charge corrections, 16 runs: 2 to 3 s each on 4 vCPUs (AMD EPYC), summing to 33 s.", "Its runs, timed or not, include those on the perfect crystal, and any on an element, but not those behind its hull of competing phases."]}}